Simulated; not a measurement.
{"formula": "Sc6Co2As", "space_group": "Immm", "property": "altermagnetism and spin splitting", "method": {"name": "r²SCAN", "program": "dft", "known_error": "Its classing of a given order agreed with a second analysis for all 137 antiferromagnets in our tests, so it is as sure as the calculated order and structure."}, "notes": ["The remaining notes are on the crystal's structure and ground state.", "r²SCAN puts the magnetic metals Cr, Fe and Co too low in energy beside many of their compounds, so one that has been made can seem unstable, most of all where that element is among its competing phases."], "caution": "The crystal's structure or ground state is in some doubt; see the notes after the results.", "structure": {"cell": {"a": 8.735, "b": 8.732, "c": 9.11}, "sites": [["Sc", "8l", 0, 0.2979, 0.237], ["Sc", "8m", 0.1872, 0, 0.1739], ["Sc", "8n", 0.2775, 0.3181, 0], ["Co", "4g", 0, 0.1606, 0], ["Co", "4i", 0, 0, 0.3813], ["As", "2b", 0, 0.5, 0.5], ["As", "2d", 0.5, 0, 0.5]], "relaxed_in": "r²SCAN", "starting_structure": "a calculated one from the Alexandria database"}, "values": {"is_altermagnet": false, "largest_spin_moment_within_a_sphere_μB": 0.5}, "ground_state": {"method": "r²SCAN", "program": "dft", "energy_above_hull_meV_per_atom": 82, "magnetic_order": "antiferromagnetic", "kind_of_order_is_decided_in_this_method": false}, "notes_on_the_results": {"notes": ["In the calculated order, spins are parallel out to 2.80 Å, and opposed in all of the Co1–Co2 pairs at 3.75 Å and in half at 5.39 Å. An element's sites are numbered as they come in the structure. The real crystal's pattern can be another.", "It isn't an altermagnet, since a translation takes one spin's atoms to the other's, which makes the two spins' bands the same at every k-point. None of the orders that were searched is one.", "The remaining notes are on the crystal's structure and ground state.", "The magnetic order is undecided, since the lowest states are too close to rank with confidence. DFT often gives a metal weak moments that the real one lacks, so this one's may not be real."]}}